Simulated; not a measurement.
{"formula": "Nd2CuO4", "space_group": "I4/mmm", "property": "surface energy and band edges", "of": {"face": "(1 0 3)", "termination": "half a plane of O, with O at 0.71 Å and Nd at 1.27 Å beneath it as cut"}, "method": {"name": "r²SCAN on a slab", "program": "our DFT code", "known_error": "Magnets with a gap are untested, and on ten faces of other crystals ionisation energies were on average 0.8 eV too low in r²SCAN and 0.4 eV off in HSE06, and up to 1.7 and 1.1 too low."}, "notes": ["The slab was started in the crystal's magnetic order, and no other was tried at the face.", "The band edges are the crystal's own, and leave out the face's states in the gap.", "The moments are sizes, for each element's outermost atoms, however deep those lie. Each is within a sphere whose radius is about 0.4 of its atom's shortest bond, so a change in that bond at the face changes the value by that alone.", "The cut leaves half of one plane on each side, and a face that ends in a whole plane can have very different values.", "The cut breaks 17.8 Nd–O (2.33 to 2.69 Å) and 3.0 Cu–O (1.97 Å) bonds per nm², for the two new faces together.", "The slab's atoms weren't shaken in DFT, so any distortion that orders the orbitals at the face may have been missed. In our tests with a U on six faces whose ions have a choice of orbitals, shaking lowered two surface energies, by 12 and 23%.", "The band edges leave out the 4f levels of Nd, which may really lie in the gap and set the ionisation energy or the affinity.", "The slab is bare and stoichiometric. A learned potential (PET-OMat) chose its cut and starting positions, from which r²SCAN relaxed it, with its middle held. A reconstruction may have been missed.", "The remaining notes are on the crystal's structure and ground state.", "Nd is calculated as trivalent, with its 4f electrons held in the core, so their moment and levels are left out. Its PAW file is pslibrary's, regenerated with an added f projector that was set by agreement with VASP.", "r²SCAN can choose the wrong magnetic order, or give one to a crystal that really has none."], "caution": "The crystal's structure or ground state is in some doubt; see the notes after the results.", "structure": {"cell": {"a": 3.949, "c": 12.267}, "sites": [["Nd", "4e", 0, 0, 0.351], ["Cu", "2a", 0, 0, 0], ["O", "4c", 0, 0.5, 0], ["O", "4d", 0, 0.5, 0.25]], "relaxed_in": "r²SCAN", "starting_structure": "a measured one from the Crystallography Open Database", "slab": {"atoms": 84, "thickness_A": 17.0, "surface_cell": {"a": 7.9, "b": 8.75, "gamma": 77.0}}}, "values": {"surface_energy_J_per_m2": 1.04, "ionisation_energy_eV": 5.51, "electron_affinity_eV": 5.25, "gap_at_face_eV": 0.08, "filled_surface_states_above_valence_top_eV": 0.18, "tensile_surface_stress_averaged_over_directions_N_per_m": 1.0, "outer_atoms_move_out_from_slab_middle_A": {"O": -0.43}, "moment_within_spheres_of_topmost_atoms_μB": {"Cu": 0.44}, "their_moment_within_spheres_in_the_crystal_μB": {"Cu": 0.48}}, "ground_state": {"method": "r²SCAN", "program": "our DFT code", "energy_above_hull_meV_per_atom": 0, "magnetic_order_without_4f_moments": "antiferromagnetic"}, "notes_on_the_results": {"notes": ["A calculation of the band edges in HSE06 failed.", "The remaining notes are on the crystal's structure and ground state.", "Learned potentials relaxed some other structures of this formula and put them higher, and DFT didn't calculate them, so one may still be lower.", "Without a U, the gap in r²SCAN of a compound with moments on an open d shell can be several times too narrow."]}, "run_times": {"this_property": ["The learned potential PET-OMat, first guess at the structure, which DFT may not use (14 atoms): 9 s on 4 vCPUs (AMD EPYC).", "The learned potential PET-OMat, screening and relaxations of candidate slabs, 4 runs: from 44 s (at most 96 atoms, 1 face) to 9.7 min (at most 200 atoms, 2 faces) on 16 vCPUs (AMD EPYC), summing to 21 min.", "Our DFT code, r²SCAN single point, 13 runs (spin-polarised): from 12 s (14 atoms, 192 k-points) to 8.8 min (70 atoms, 63 k-points, cell with vacuum) on 16 vCPUs (AMD EPYC), summing to 26 min.", "Our DFT code, r²SCAN single point, 2 runs (spin-polarised): 36 s (28 atoms, 9 k-points, cell with vacuum) and 50 s (14 atoms, 180 k-points) on 4 vCPUs (AMD EPYC).", "Our DFT code, r²SCAN relaxation in a fixed cell, 6 runs (spin-polarised, cell with vacuum): from 47 s (28 atoms, 16 k-points, 5 steps) to 2.7 min (70 atoms, 12 k-points, 6 steps) on 16 vCPUs (AMD EPYC), summing to 11 min.", "Our DFT code, r²SCAN single point with band energies, 3 runs (spin-polarised, cell with vacuum): from 2.4 min (42 atoms, 36 k-points, bands at 38 k-points) to 4.5 min (70 atoms, 20 k-points, bands at 20 k-points) on 16 vCPUs (AMD EPYC), summing to 11 min.", "Our DFT code, r²SCAN single point with band energies, 2 runs (14 atoms, bands at 1 k-point, spin-polarised): 14 s (36 k-points) and 28 s (162 k-points) on 4 vCPUs (AMD EPYC).", "Our DFT code, HSE06 single point with band energies (14 atoms, 36 k-points, bands at 7 k-points, spin-polarised): 3.3 min on 16 vCPUs (AMD EPYC).", "Our DFT code, HSE06 single point, with its SCF unconverged (42 atoms, 9 k-points, spin-polarised, cell with vacuum): 6.7 min on 16 vCPUs (AMD EPYC).", "Our DFT code, HSE06 single point, 2 runs (9 k-points, spin-polarised, cell with vacuum): 35 min (28 atoms) and 3.8 h (42 atoms) on 16 vCPUs (AMD EPYC).", "Our DFT code, HSE06 single point, unfinished (56 atoms, 6 k-points, spin-polarised, cell with vacuum): 5.0 h on 16 vCPUs (AMD EPYC).", "Together these used 171 vCPU-hours.", "These runs were for 3 cuts of its faces together."]}}